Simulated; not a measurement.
{"material": "Zr₂Ni on ZnO(10-10)", "family": "contacts to zinc oxide and gallium oxide", "design": {"semiconductor": "ZnO", "face": "(10-10)", "contact": "Zr2Ni"}, "name": "Zr₂Ni on ZnO(10-10)", "semiconductor": "ZnO", "semiconductor_face": "(10-10)", "contact": "Zr2Ni", "contact_structure": "relaxed from COD 1539772", "contact_space_group": "I4/mcm", "spin": "none, so any magnetic order is left out", "terminating_element": null, "segregated_element": null, "method": "Periodic cells of alternating semiconductor and contact, each with two interfaces and its own orientation of the contact, which takes the strain. The learned potential PET-MAD chose each cell's endings and arrangement. Our DFT code then relaxed all but the semiconductor's middle in r²SCAN (PAW, 480 eV). A barrier joins r²SCAN's Fermi level to the bulk's HSE06 band edges through the electrostatic potential in that middle, with spin–orbit coupling in the valence edge. It and the interface energy are means of the cell's two interfaces. The interface energy is against the bulk semiconductor and the strained contact, whose strain energy is the learned potential's, at the chemical potentials given, which are in the middle of any range that is left free, and against the pure element for any added atoms. That with no reservoir has each cell at the potentials that favour it least, of those that the two crystals allow. A relaxation has settled once its forces are under 0.12 eV/Å and the next step promises under 0.03 eV, or once they are under 0.35 eV/Å and two steps have gained under 0.03 eV.", "check_against_measurements": {"summary": "This method failed its comparison with measurements on such contacts. Against published electron barriers of 28 contacts on ZnO and β-Ga₂O₃, it was 0.57 eV off (root mean square), and 0.28 eV too low on average. The difference between two contacts was 0.75 eV off, which is worse than the 0.25 eV of predicting none, as it makes barriers vary with the metal far more than measured ones do. Compounds and interface energies are unchecked. That comparison came before the search was made to favour stoichiometric faces, and a rerun of most of its cases was still worse than predicting none. The calculated gaps of ZnO and β-Ga₂O₃ are only 2.50 and 4.19 eV, against a measured 3.35 (as quoted in Allen's thesis, University of Canterbury, 2008) and 4.88 (as quoted by Mock et al., Physical Review B 96, 245205, 2017), so hole barriers are probably too low. So these values are this method's, and aren't known to be a real contact's.", "properties": {}}, "notes": ["every interface is clean and at 0 K; the search lets the outer 3 to 4 Å of each crystal mix, which for a reactive metal can take up most or all of the contact, as that may be only 11 Å thick", "the search is short and can miss the lowest arrangement, and the barriers have no image lowering or band bending", "the k-mesh is shifted to leave out the zone's centre, so states at a band's very edge aren't sampled; a negative barrier means that the Fermi level lies in the band, and its size is rough", "VASP supplied the band edges' small steps from the k-mesh to the true extrema, and the spin–orbit shift", "in choosing the cells, any more or less O than a stoichiometric face has was priced at whichever end of the semiconductor's range of chemical potentials favours it least"], "caution": "Some of these results are doubtful; see the notes after them.", "electron_barrier_eV": -0.32, "hole_barrier_eV": 2.82, "hse06_band_gap_eV": 2.5, "interface_energy_J_per_m2": -4.39, "interface_energy_with_no_reservoir_J_per_m2": -2.57, "values_are": "means over the cells", "cells_without_a_result": 0, "barrier_standard_error_eV": 0.19, "barrier_standard_error_is": "from the 0.27 eV by which such a contact's cells usually scatter", "chemical_potentials_against_the_elements_eV": {"Zn": -1.64, "O": -1.64, "Zr": -0.23, "Ni": -0.47}, "cells": [{"contact_face": "(100)", "contact_strains_percent": [0.1, -0.3], "area_angstrom2": 33.8, "formula": "Ni6O35Zn29Zr14", "electron_barrier_eV": -0.51, "hole_barrier_eV": 3.01, "interface_energy_J_per_m2": -4.99, "rough_electron_barriers_at_the_semiconductors_upper_and_lower_faces_from_the_field_in_its_middle_eV": [-0.37, -0.66], "k_mesh": [6, 4, 1], "largest_force_eV_per_angstrom": 0.088, "relaxation_settled": true, "thickest_mixed_layer_angstrom": 2.7, "contact_atoms": 20, "contact_atoms_over_3.6_angstrom_from_the_semiconductors": 3, "structure_from_the_learned_potential": {"lattice_angstrom": [[0.0, 5.226, 0.0], [-6.478, 0.0, 0.0], [1.316, 2.298, 32.276]], "species": ["Zr", "Zr", "Ni", "Ni", "O", "O", "Zr", "Zr", "Zn", "O", "O", "Zr", "O", "O", "Zn", "Zn", "O", "Zn", "O", "O", "O", "Zn", "Zn", "Zn", "O", "Zn", "O", "Zn", "O", "Zn", "O", "Zn", "O", "Zn", "O", "Zn", "O", "Zn", "O", "Zn", "O", "Zn", "O", "Zn", "O", "Zn", "O", "Zn", "O", "Zn", "O", "Zn", "O", "Zn", "O", "Zn", "Zn", "O", "O", "O", "O", "Zn", "Zn", "Zn", "Zn", "O", "O", "O", "Zr", "Zr", "Zn", "O", "Zr", "O", "Ni", "Ni", "Zr", "Zr", "Zr", "Zr", "Ni", "Ni", "Zr", "Zr"], "cartesian_positions_angstrom": [[-6.08, 0.817, -13.615], [-1.892, 3.442, -13.621], [-3.908, 2.126, -12.573], [-4.025, 4.68, -12.5], [-0.675, 2.163, -12.39], [-0.853, 4.804, -12.317], [-6.053, 3.535, -11.272], [-1.995, 0.914, -11.263], [-4.797, 0.838, -10.664], [-1.48, 2.663, -10.047], [-6.446, 0.12, -9.664], [-3.264, 3.495, -9.718], [-5.116, 2.677, -9.612], [-2.98, 0.28, -9.4], [-0.237, 1.892, -8.742], [-6.436, 4.96, -7.557], [-3.241, 3.237, -7.576], [-3.194, 5.276, -7.384], [-0.066, 3.079, -7.264], [-4.877, 0.562, -6.623], [-1.53, 0.581, -6.598], [-4.812, 2.552, -6.51], [-1.746, 2.559, -6.425], [-4.865, -0.002, -4.652], [-4.847, 3.243, -4.698], [-1.609, 0.012, -4.641], [-1.635, 3.265, -4.649], [0.0, 2.62, -3.74], [0.0, 0.64, -3.74], [-3.239, 2.62, -3.74], [-3.239, 0.64, -3.74], [-3.239, 0.008, -1.87], [-3.239, 3.253, -1.87], [0.0, 0.008, -1.87], [0.0, 3.253, -1.87], [-4.858, 2.62, -0.935], [-4.858, 0.64, -0.935], [-1.619, 2.62, -0.935], [-1.619, 0.64, -0.935], [-1.619, 0.008, 0.935], [-1.619, 3.253, 0.935], [-4.858, 0.008, 0.935], [-4.858, 3.253, 0.935], [-3.239, 2.62, 1.87], [-3.239, 0.64, 1.87], [0.0, 2.62, 1.87], [0.0, 0.64, 1.87], [0.0, 0.008, 3.74], [0.0, 3.253, 3.74], [-3.239, 0.008, 3.74], [-3.239, 3.253, 3.74], [-1.62, 2.614, 4.655], [-1.617, 0.634, 4.697], [-4.859, 2.617, 4.628], [-4.857, 0.646, 4.654], [-4.868, 5.191, 6.454], [-1.592, 5.199, 6.529], [-4.881, 3.221, 6.553], [-1.632, 3.216, 6.606], [-3.238, 0.605, 7.406], [-6.447, 0.581, 7.448], [-3.28, 2.578, 7.435], [0.001, 2.571, 7.434], [-3.598, 5.27, 9.175], [-6.096, 0.439, 9.36], [-3.475, 3.145, 9.41], [-6.462, 2.52, 9.535], [-1.552, 5.214, 10.045], [-1.712, 3.187, 10.433], [-4.917, 2.998, 11.107], [-4.083, 0.422, 11.454], [-0.193, 3.876, 11.837], [-1.15, 0.487, 12.162], [-5.933, 1.598, 12.53], [-2.937, 1.975, 12.906], [-3.131, 4.283, 13.053], [-0.483, 3.143, 13.881], [-5.011, 0.567, 14.204], [-1.716, 0.468, 15.263], [-3.772, 3.115, 15.337], [-5.963, 1.817, 16.404], [-5.957, 4.408, 16.42], [-3.701, 0.512, 17.368], [-1.67, 3.119, 17.325]]}, "structure_relaxed_in_r2scan": {"lattice_angstrom": [[0.0, 5.226, 0.0], [-6.478, 0.0, 0.0], [1.338, 2.314, 32.234]], "species": ["Zr", "Zr", "Ni", "Ni", "O", "O", "Zr", "Zr", "Zn", "O", "O", "Zr", "O", "O", "Zn", "Zn", "O", "Zn", "O", "O", "O", "Zn", "Zn", "Zn", "O", "Zn", "O", "Zn", "O", "Zn", "O", "Zn", "O", "Zn", "O", "Zn", "O", "Zn", "O", "Zn", "O", "Zn", "O", "Zn", "O", "Zn", "O", "Zn", "O", "Zn", "O", "Zn", "O", "Zn", "O", "Zn", "Zn", "O", "O", "O", "O", "Zn", "Zn", "Zn", "Zn", "O", "O", "O", "Zr", "Zr", "Zn", "O", "Zr", "O", "Ni", "Ni", "Zr", "Zr", "Zr", "Zr", "Ni", "Ni", "Zr", "Zr"], "cartesian_positions_angstrom": [[-6.059, 0.804, -13.666], [-1.923, 3.436, -13.664], [-3.903, 2.099, -12.586], [-4.04, 4.636, -12.486], [-0.636, 2.168, -12.433], [-0.884, 4.817, -12.36], [-6.052, 3.558, -11.332], [-2.008, 0.951, -11.298], [-4.77, 0.826, -10.677], [-1.488, 2.687, -10.083], [-6.432, 0.164, -9.656], [-3.278, 3.492, -9.721], [-5.136, 2.727, -9.656], [-2.972, 0.286, -9.431], [-0.239, 1.941, -8.775], [-6.433, 4.985, -7.59], [-3.248, 3.262, -7.579], [-3.184, 5.305, -7.408], [-0.071, 3.103, -7.276], [-4.873, 0.582, -6.63], [-1.524, 0.603, -6.601], [-4.82, 2.57, -6.514], [-1.744, 2.582, -6.431], [-4.864, 0.006, -4.675], [-4.848, 3.25, -4.69], [-1.608, 0.018, -4.661], [-1.635, 3.271, -4.641], [0.0, 2.62, -3.74], [0.0, 0.64, -3.74], [-3.239, 2.62, -3.74], [-3.239, 0.64, -3.74], [-3.239, 0.008, -1.87], [-3.239, 3.253, -1.87], [0.0, 0.008, -1.87], [0.0, 3.253, -1.87], [-4.858, 2.62, -0.935], [-4.858, 0.64, -0.935], [-1.619, 2.62, -0.935], [-1.619, 0.64, -0.935], [-1.619, 0.008, 0.935], [-1.619, 3.253, 0.935], [-4.858, 0.008, 0.935], [-4.858, 3.253, 0.935], [-3.239, 2.62, 1.87], [-3.239, 0.64, 1.87], [0.0, 2.62, 1.87], [0.0, 0.64, 1.87], [0.0, 0.008, 3.74], [0.0, 3.253, 3.74], [-3.239, 0.008, 3.74], [-3.239, 3.253, 3.74], [-1.62, 2.614, 4.677], [-1.618, 0.632, 4.698], [-4.859, 2.615, 4.642], [-4.856, 0.644, 4.65], [-4.857, 5.191, 6.464], [-1.586, 5.197, 6.552], [-4.871, 3.219, 6.554], [-1.632, 3.212, 6.62], [-3.238, 0.597, 7.432], [-6.432, 0.584, 7.444], [-3.282, 2.564, 7.463], [0.012, 2.571, 7.454], [-3.577, 5.23, 9.214], [-6.074, 0.462, 9.378], [-3.44, 3.139, 9.421], [-6.442, 2.533, 9.524], [-1.516, 5.224, 10.021], [-1.668, 3.173, 10.436], [-4.886, 3.034, 11.159], [-4.14, 0.469, 11.457], [-0.202, 3.881, 11.858], [-1.251, 0.478, 12.163], [-6.0, 1.558, 12.476], [-2.984, 2.013, 12.883], [-3.226, 4.323, 13.047], [-0.583, 3.157, 13.882], [-5.075, 0.597, 14.216], [-1.731, 0.466, 15.244], [-3.732, 3.109, 15.31], [-5.965, 1.827, 16.369], [-5.929, 4.409, 16.367], [-3.635, 0.571, 17.286], [-1.657, 3.168, 17.234]]}}, {"contact_face": "(110)", "contact_strains_percent": [6.8, -0.9], "area_angstrom2": 50.8, "formula": "Ni12O50Zn46Zr29", "electron_barrier_eV": -0.13, "hole_barrier_eV": 2.63, "interface_energy_J_per_m2": -3.79, "rough_electron_barriers_at_the_semiconductors_upper_and_lower_faces_from_the_field_in_its_middle_eV": [-0.27, 0.0], "k_mesh": [6, 4, 1], "largest_force_eV_per_angstrom": 0.103, "relaxation_settled": true, "thickest_mixed_layer_angstrom": 3.6, "contact_atoms": 41, "contact_atoms_over_3.6_angstrom_from_the_semiconductors": 16, "structure_from_the_learned_potential": {"lattice_angstrom": [[0.0, 5.226, 0.0], [-9.716, 0.0, 0.0], [2.918, -0.346, 37.879]], "species": ["Zr", "Zr", "Ni", "Ni", "Ni", "Ni", "Zr", "Zr", "O", "Zn", "Zr", "Zr", "Zr", "O", "O", "O", "O", "O", "Zr", "Zn", "Zn", "O", "Zn", "Zn", "O", "Zn", "Zn", "Zn", "O", "O", "O", "O", "O", "Zn", "Zn", "Zn", "Zn", "O", "Zn", "O", "Zn", "O", "Zn", "O", "Zn", "O", "Zn", "O", "Zn", "O", "Zn", "O", "Zn", "O", "Zn", "O", "Zn", "O", "Zn", "O", "Zn", "O", "Zn", "O", "Zn", "O", "Zn", "O", "Zn", "O", "Zn", "O", "Zn", "O", "Zn", "O", "Zn", "O", "Zn", "O", "Zn", "O", "Zn", "O", "Zn", "Zn", "O", "Zn", "O", "O", "O", "O", "Zn", "Zn", "O", "Zn", "O", "Zr", "Zn", "O", "O", "O", "Zr", "O", "Zr", "Zr", "Zr", "O", "Zn", "O", "Zn", "Zn", "Zn", "Zr", "Zr", "Ni", "Ni", "Ni", "Ni", "Zr", "Zr", "Zr", "Zr", "Zr", "Zr", "Zr", "Zr", "Ni", "Ni", "Ni", "Ni", "Zr", "Zr", "Zr", "Zr", "Zr", "Zr"], "cartesian_positions_angstrom": [[-9.072, 1.474, -15.185], [-4.12, 4.119, -14.904], [-6.567, 0.11, -14.455], [-1.689, 2.724, -14.377], [-9.083, 3.894, -14.216], [-4.226, 1.672, -14.146], [-6.663, 2.82, -13.444], [-1.627, 0.229, -13.245], [-3.656, 4.783, -12.932], [-8.393, 0.353, -12.741], [-5.442, 0.262, -11.967], [-3.328, 2.97, -11.828], [-0.012, 2.864, -11.813], [-7.061, 1.554, -11.765], [-1.71, 1.622, -11.638], [-5.577, 3.52, -11.514], [-1.499, 4.193, -11.452], [-8.504, 3.077, -10.168], [-6.506, 2.581, -9.858], [-1.524, 0.309, -9.764], [-3.933, 0.965, -9.751], [-6.131, 0.646, -9.485], [-3.414, 3.358, -9.097], [-9.708, 2.065, -8.93], [-6.488, 3.181, -7.816], [-6.441, 5.215, -7.595], [-0.05, 5.2, -7.568], [-3.185, 0.16, -7.474], [-9.714, 3.245, -7.406], [-3.241, 3.376, -7.186], [-8.068, 0.589, -6.655], [-4.902, 0.647, -6.565], [-1.583, 0.654, -6.472], [-4.915, 2.614, -6.532], [-8.042, 2.584, -6.553], [-1.615, 2.62, -6.433], [-4.858, 0.01, -4.663], [-4.886, 3.253, -4.696], [-1.62, 0.002, -4.617], [-1.612, 3.265, -4.611], [-8.095, 0.017, -4.689], [-8.079, 3.248, -4.736], [-6.478, 2.62, -3.74], [-6.478, 0.64, -3.74], [-3.239, 2.62, -3.74], [-3.239, 0.64, -3.74], [0.0, 2.62, -3.74], [0.0, 0.64, -3.74], [-3.239, 0.008, -1.87], [-3.239, 3.253, -1.87], [0.0, 0.008, -1.87], [0.0, 3.253, -1.87], [-6.478, 0.008, -1.87], [-6.478, 3.253, -1.87], [-4.858, 2.62, -0.935], [-4.858, 0.64, -0.935], [-1.619, 2.62, -0.935], [-1.619, 0.64, -0.935], [-8.097, 2.62, -0.935], [-8.097, 0.64, -0.935], [-1.619, 0.008, 0.935], [-1.619, 3.253, 0.935], [-8.097, 0.008, 0.935], [-8.097, 3.253, 0.935], [-4.858, 0.008, 0.935], [-4.858, 3.253, 0.935], [-3.239, 2.62, 1.87], [-3.239, 0.64, 1.87], [0.0, 2.62, 1.87], [0.0, 0.64, 1.87], [-6.478, 2.62, 1.87], [-6.478, 0.64, 1.87], [0.0, 0.008, 3.74], [0.0, 3.253, 3.74], [-6.478, 0.008, 3.74], [-6.478, 3.253, 3.74], [-3.239, 0.008, 3.74], [-3.239, 3.253, 3.74], [-1.618, 2.623, 4.629], [-1.615, 0.655, 4.63], [-8.112, 2.624, 4.68], [-8.083, 0.638, 4.687], [-4.852, 2.615, 4.649], [-4.868, 0.629, 4.734], [-1.632, 5.218, 6.436], [-8.006, 5.169, 6.484], [-1.662, 3.261, 6.487], [-4.85, 5.236, 6.605], [-4.853, 3.257, 6.546], [-8.156, 3.206, 6.611], [-9.665, 0.626, 7.345], [-3.177, 0.643, 7.43], [-6.495, 2.621, 7.389], [-3.241, 2.622, 7.44], [-6.522, 0.565, 7.637], [-0.15, 2.782, 7.709], [-5.872, 2.579, 9.254], [-9.544, 0.187, 9.282], [-2.722, 0.337, 9.326], [-3.069, 2.667, 9.517], [-4.553, 5.07, 9.765], [-7.886, 4.45, 9.787], [-6.365, 0.628, 9.798], [-8.69, 1.785, 10.321], [-1.294, 2.613, 10.514], [-4.662, 3.243, 10.732], [-7.851, 3.214, 11.579], [-6.147, 1.885, 11.577], [-1.434, 5.154, 11.61], [-6.179, 4.526, 11.661], [-9.135, 0.582, 12.798], [-3.128, 1.439, 12.768], [-3.117, 3.968, 12.926], [-6.046, 0.677, 13.319], [-0.705, 2.959, 13.753], [-8.07, 2.276, 14.31], [-1.509, 0.467, 14.363], [-6.045, 3.556, 14.61], [-3.947, 5.133, 14.699], [-3.704, 2.429, 15.331], [-8.543, 4.95, 15.306], [-2.098, 4.917, 16.772], [-7.014, 2.343, 16.777], [-5.351, 4.969, 16.828], [-0.44, 2.296, 16.817], [-3.68, 2.372, 18.34], [-8.591, 4.95, 18.298], [-6.166, 3.671, 19.068], [-1.291, 1.08, 19.066], [-3.7, 5.008, 19.084], [-8.596, 2.362, 19.076], [-6.184, 1.085, 19.749], [-1.28, 3.718, 19.831], [-4.585, 3.716, 21.279], [-9.417, 1.079, 21.354], [-7.773, 3.74, 21.371], [-2.838, 1.128, 21.366]]}, "structure_relaxed_in_r2scan": {"lattice_angstrom": [[0.0, 5.226, 0.0], [-9.716, 0.0, 0.0], [3.11, -0.184, 37.828]], "species": ["Zr", "Zr", "Ni", "Ni", "Ni", "Ni", "Zr", "Zr", "O", "Zn", "Zr", "Zr", "Zr", "O", "O", "O", "O", "O", "Zr", "Zn", "Zn", "O", "Zn", "Zn", "O", "Zn", "Zn", "Zn", "O", "O", "O", "O", "O", "Zn", "Zn", "Zn", "Zn", "O", "Zn", "O", "Zn", "O", "Zn", "O", "Zn", "O", "Zn", "O", "Zn", "O", "Zn", "O", "Zn", "O", "Zn", "O", "Zn", "O", "Zn", "O", "Zn", "O", "Zn", "O", "Zn", "O", "Zn", "O", "Zn", "O", "Zn", "O", "Zn", "O", "Zn", "O", "Zn", "O", "Zn", "O", "Zn", "O", "Zn", "O", "Zn", "Zn", "O", "Zn", "O", "O", "O", "O", "Zn", "Zn", "O", "Zn", "O", "Zr", "Zn", "O", "O", "O", "Zr", "O", "Zr", "Zr", "Zr", "O", "Zn", "O", "Zn", "Zn", "Zn", "Zr", "Zr", "Ni", "Ni", "Ni", "Ni", "Zr", "Zr", "Zr", "Zr", "Zr", "Zr", "Zr", "Zr", "Ni", "Ni", "Ni", "Ni", "Zr", "Zr", "Zr", "Zr", "Zr", "Zr"], "cartesian_positions_angstrom": [[-9.098, 1.489, -15.268], [-4.171, 4.112, -14.942], [-6.57, 0.124, -14.476], [-1.709, 2.77, -14.381], [-9.125, 3.93, -14.278], [-4.283, 1.648, -14.088], [-6.767, 2.843, -13.588], [-1.641, 0.269, -13.399], [-3.716, 4.936, -12.96], [-8.365, 0.351, -12.805], [-5.533, 0.327, -11.959], [-3.347, 3.093, -11.861], [0.008, 2.902, -11.824], [-7.035, 1.77, -11.805], [-1.72, 1.77, -11.939], [-5.354, 3.697, -11.146], [-1.471, 4.321, -11.612], [-8.575, 3.028, -10.095], [-6.609, 2.659, -9.836], [-1.433, -0.031, -9.7], [-3.838, 0.99, -9.804], [-6.201, 0.738, -9.505], [-2.896, 3.17, -9.039], [-10.159, 2.326, -8.962], [-6.478, 3.235, -7.801], [-6.449, 5.264, -7.641], [-0.031, 5.255, -7.592], [-3.211, 0.141, -7.488], [-9.7, 3.288, -7.301], [-3.251, 3.39, -7.14], [-8.063, 0.623, -6.658], [-4.912, 0.664, -6.575], [-1.602, 0.68, -6.48], [-4.925, 2.634, -6.554], [-8.04, 2.61, -6.566], [-1.608, 2.643, -6.386], [-4.859, 0.013, -4.688], [-4.886, 3.256, -4.685], [-1.62, 0.016, -4.648], [-1.614, 3.286, -4.562], [-8.096, 0.022, -4.721], [-8.075, 3.253, -4.714], [-6.478, 2.62, -3.74], [-6.478, 0.64, -3.74], [-3.239, 2.62, -3.74], [-3.239, 0.64, -3.74], [0.0, 2.62, -3.74], [0.0, 0.64, -3.74], [-3.239, 0.008, -1.87], [-3.239, 3.253, -1.87], [0.0, 0.008, -1.87], [0.0, 3.253, -1.87], [-6.478, 0.008, -1.87], [-6.478, 3.253, -1.87], [-4.858, 2.62, -0.935], [-4.858, 0.64, -0.935], [-1.619, 2.62, -0.935], [-1.619, 0.64, -0.935], [-8.097, 2.62, -0.935], [-8.097, 0.64, -0.935], [-1.619, 0.008, 0.935], [-1.619, 3.253, 0.935], [-8.097, 0.008, 0.935], [-8.097, 3.253, 0.935], [-4.858, 0.008, 0.935], [-4.858, 3.253, 0.935], [-3.239, 2.62, 1.87], [-3.239, 0.64, 1.87], [0.0, 2.62, 1.87], [0.0, 0.64, 1.87], [-6.478, 2.62, 1.87], [-6.478, 0.64, 1.87], [0.0, 0.008, 3.74], [0.0, 3.253, 3.74], [-6.478, 0.008, 3.74], [-6.478, 3.253, 3.74], [-3.239, 0.008, 3.74], [-3.239, 3.253, 3.74], [-1.613, 2.62, 4.652], [-1.616, 0.652, 4.618], [-8.114, 2.621, 4.69], [-8.085, 0.636, 4.681], [-4.852, 2.617, 4.662], [-4.873, 0.631, 4.734], [-1.64, 5.217, 6.443], [-8.035, 5.178, 6.5], [-1.649, 3.263, 6.492], [-4.895, 5.257, 6.642], [-4.869, 3.275, 6.542], [-8.169, 3.214, 6.589], [-9.696, 0.603, 7.344], [-3.201, 0.674, 7.386], [-6.518, 2.636, 7.381], [-3.237, 2.654, 7.432], [-6.562, 0.59, 7.673], [-0.15, 2.795, 7.763], [-5.988, 2.672, 9.256], [-9.6, 0.297, 9.313], [-2.741, 0.464, 9.297], [-3.094, 2.697, 9.487], [-4.6, 5.168, 9.675], [-7.961, 4.616, 10.012], [-6.405, 0.731, 9.871], [-8.842, 1.89, 10.68], [-1.294, 2.67, 10.544], [-4.669, 3.372, 10.634], [-7.795, 3.399, 11.745], [-6.115, 2.025, 11.601], [-1.612, 5.141, 11.483], [-6.068, 4.68, 11.721], [-9.222, 0.924, 12.693], [-2.762, 1.447, 12.891], [-3.323, 3.829, 12.935], [-5.684, 0.909, 13.37], [-0.706, 3.666, 13.858], [-8.101, 2.444, 14.34], [-0.957, 1.169, 14.656], [-5.734, 3.676, 14.463], [-3.418, 5.215, 14.751], [-3.362, 2.543, 15.442], [-8.134, 5.095, 15.214], [-1.759, 5.107, 16.794], [-6.672, 2.501, 16.63], [-5.039, 5.111, 16.797], [-0.077, 2.514, 16.8], [-3.485, 2.5, 18.336], [-8.32, 5.092, 18.248], [-5.978, 3.862, 18.988], [-1.049, 1.254, 18.996], [-3.455, 5.127, 19.018], [-8.346, 2.498, 19.041], [-5.964, 1.273, 19.667], [-1.073, 3.868, 19.78], [-4.407, 3.881, 21.152], [-9.278, 1.262, 21.284], [-7.626, 3.914, 21.317], [-2.711, 1.268, 21.265]]}}], "notes_on_the_results": {"notes": ["in cells 1 and 2 one or more of the contact's atoms have at least four O neighbours, as in their oxide, which the mixed layer's thickness can miss; the barrier is that of this reacted interface", "in cell 1 the two interfaces together hold much more O than the semiconductor's formula gives, as the search could add and remove atoms; a real contact with less O to draw on could have another barrier", "at electron barriers under 0.37 eV the Fermi level is inside r²SCAN's own conduction band, whose electrons may hold the barrier up", "in all of its cells the two crystals have mixed, so the interface isn't abrupt: the barrier there is that of the mixed layer found, and not of the contact's own crystal and face, and the interface energy includes the heat of that reaction, as far as this thin cell and short search let it go", "the search could add or remove atoms at the chemical potentials given, as if from a reservoir, and the interface energy includes what that gained; had the two crystals been their only source, with pure elements left over, the same cells would give −2.57 J/m², or less if those elements reacted in turn"]}, "run_times": ["structure search with the learned potential PET-MAD, 3 runs (84 to 137 atoms): 318 to 794 s each on 16 vCPUs (AMD EPYC, Intel Xeon).", "r²SCAN relaxation in our DFT code, 2 runs (84 to 137 atoms): 85 to 992 s each on 16 vCPUs (AMD EPYC, Intel Xeon).", "r²SCAN single point in our DFT code (84 atoms): 357 s on 16 vCPUs (Intel Xeon).", "r²SCAN single point in our DFT code (137 atoms): 253 s on 16 vCPUs (AMD EPYC)."]}